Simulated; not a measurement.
{"formula": "Sn3N4", "space_group": "Fd-3m", "property": "relaxed structure and ground state", "method": {"name": "r²SCAN+D4", "program": "dft", "in_general": "The crystal is relaxed with density functional theory in a plane-wave PAW code, using r²SCAN+D4, with spin. That is r²SCAN, a meta-GGA functional, with the D4 correction for dispersion forces. DFT starts from a learned potential's guess (PET-MAD or PET-OMat) where that lies near the starting structure, and from the starting structure too where the guess goes far. A few collinear magnetic orders are tried wherever a moment survives, and the relaxation keeps the starting symmetry unless such an order lowers it. All this is at 0 K, for perfectly ordered crystals, without zero-point energy, spin–orbit coupling or a Hubbard U. D4 adds an attraction between pairs of atoms, whose strength goes by their elements, their numbers of neighbours and their estimated charges, and a term for triples. For many elements the pairs' strength can change abruptly with the number of neighbours, which put steps of up to 40 meV per atom in the energies of their measured crystals as we scaled the cells. Such steps turned up with Be, Na, Mg, K, Ca, Cr, Mn, Fe, Co, Ni, Rb, Sr, Tc, Ru, Pd, In, Sn, Cs, Ba, Eu, Re, Os, Tl and Pb, though seldom with some of them. Smaller ones, of up to about 7 meV per atom, also turned up with some of the other elements, most often Mo and W."}, "notes": ["The dispersion term of r²SCAN+D4 can change abruptly with an atom's number of neighbours. As we scaled measured crystals' cells, this put steps of up to 7 meV per atom in the energies of some with Sn. We didn't check this crystal or its elements' references for such a step. One could make its cell and energy wrong."], "values": {"volume_Å3_per_atom": 13.07, "density_g_per_cm3": 7.48, "formation_energy_eV_per_atom": 0.0, "band_gap_eV": 1.0, "least_direct_gap_eV": 1.0, "magnetic_order": "none"}, "structure": {"origin_choice": 2, "cell": {"a": 9.013}, "sites": [["Sn", "8a", 0.125, 0.125, 0.125], ["Sn", "16d", 0.5, 0.5, 0.5], ["N", "32e", 0.2589, 0.2589, 0.2589]], "relaxed_in": "r²SCAN+D4", "starting_structure": "a calculated one from the Materials Project", "before_relaxation": {"space_group": "Fd-3m", "origin_choice": 2, "cell": {"a": 9.048}, "sites": [["Sn", "8a", 0.125, 0.125, 0.125], ["Sn", "16d", 0.5, 0.5, 0.5], ["N", "32e", 0.259, 0.259, 0.259]]}}, "notes_on_the_results": {"notes": ["Relaxed Sn₃N₄: space group Fd-3m, 14 atoms in the primitive cell, 13.07 Å³ per atom, 7.48 g/cm³", "Neighbours: Sn1 has 4 N at 2.09 Å [SnN₄ tetrahedron]. Sn2 has 6 N at 2.18 Å [SnN₆ octahedron, angles 86 to 94°]. N has 4 Sn (1 at 2.09 and 3 at 2.18 Å). The shortest Sn–Sn distance is 3.19 Å.", "Formation energy: 0.000 eV per atom, from grey Sn (space group Fd-3m) and N₂ molecules.", "Magnetism: no moments survive from a start with parallel spins.", "Band gap (r²SCAN+D4): 1.00 eV, direct, at Γ."]}, "run_times": {"this_calculation": ["r²SCAN+D4 single point, 2 runs (14 atoms): 5 s (4×4×4 k-mesh, spin-polarised) and 5 s (6×6×6 k-mesh) on 4 vCPUs (AMD EPYC).", "r²SCAN+D4 relaxation (14 atoms, 5×5×5 k-mesh, 5 steps): 6 s on 4 vCPUs (AMD EPYC).", "r²SCAN+D4 single point with band energies, 2 runs (14 atoms, 5×5×5 k-mesh): 4 s (bands at 9 k-points) and 7 s (bands at 47 k-points) on 4 vCPUs (AMD EPYC).", "Together these used 1.8 vCPU-minutes."]}}